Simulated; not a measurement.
{"formula": "Os2OBr8", "space_group": "C2/m", "property": "band gap", "method": {"name": "HSE06, without phonons or spin–orbit coupling", "program": "dft", "known_error": "In our one test on a magnet of a 4d or 5d metal HSE06's gap was about 2 eV wider than the measured one, and in 44 magnetic insulators of 3d metals it missed by 0.7 eV on average."}, "notes": ["Whether the gap is direct is judged in the zone of the magnetic cell, which is twice as large as the crystal's primitive cell and folds its bands.", "Spin–orbit coupling, which is left out, may change this gap.", "An atomic sphere holds only a third to three quarters of a 4d or 5d ion's spin.", "The remaining notes are on the crystal's structure and ground state.", "The magnetic orders were compared without spin–orbit coupling, which is strong on Os, and can change which is lowest.", "r²SCAN+rVV10 can choose the wrong magnetic order, or give one to a crystal that really has none."], "values": {"band_gap_eV": 1.05, "gap_type": "indirect", "least_direct_gap_eV": 1.19, "band_gap_with_spin_orbit_eV": null, "sizes_of_the_largest_moments_within_atomic_spheres_μB": {"Os": 0.98, "Br": 0.13}}, "structure": {"cell": {"a": 8.222, "b": 11.223, "c": 6.823, "beta": 96.46}, "sites": [["Os", "4i", 0.0946, 0, 0.2545], ["O", "2a", 0, 0, 0], ["Br", "4i", 0.1917, 0, 0.6228], ["Br", "4i", 0.376, 0, 0.1875], ["Br", "8j", 0.0922, 0.2174, 0.2696]], "relaxed_in": "r²SCAN+rVV10", "starting_structure": "a calculated one from the Alexandria database"}, "ground_state": {"method": "r²SCAN+rVV10", "program": "dft", "energy_above_hull_meV_per_atom": 42, "band_gap_eV": 0.25, "band_gap_with_spin_orbit_eV": 0.28, "magnetic_order": "antiferromagnetic"}, "notes_on_the_results": {"notes": ["HSE06 with spin–orbit coupling isn't set up here for magnets. The change that the coupling makes in r²SCAN+rVV10 would leave a gap of 1.09 eV, but what it does to this partly filled shell there needn't hold in HSE06."]}, "run_times": {"this_property": ["HSE06 single point with band energies, 2 runs (22 atoms, 12 k-points, spin-polarised): 37 s (bands at 5 k-points) and 55 s (bands at 4 k-points) on 16 vCPUs (AMD EPYC)."]}}